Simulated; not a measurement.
{"formula": "Cs2SrSnBr6", "space_group": "P4/mmm", "property": "orbital make-up of the electronic states", "method": {"name": "r²SCAN+rVV10, with Löwdin's projections of the states", "program": "our DFT code", "known_error": "In our tests on 61 crystals, our DFT code and VASP agreed within 0.05 eV on a centre and 1 point on a share nine times in ten, but another choice of orbitals often changes a share by 10 to 60% of itself, and typically moves a centre by 0.1 eV, or by 0.3 for an early metal's d and 0.7 for a metal's p."}, "notes": ["Our DFT code projects the states on free atoms' orbitals, made orthogonal by Löwdin's method, and our own script averages over energy, so counts and shares are approximate.", "A shell's centre is the mean energy of the middle 80% of its filled states, over all its element's atoms, and its marks are the means around their 10% and 90% points. Its count includes its share of the bonds, so a formally empty shell has one too.", "Energies are from the valence-band top, and states are counted down to −17 eV. A shell may have gaps between its marks, so its centre is a mean and needn't be a level. Weight in a distant band can pull a mark far out, and the centre too.", "The shares of the highest filled and the lowest empty state are means over any states that are degenerate with them. Those within 0.3 eV can differ, since a flatter band nearby can outweigh that state.", "The rest of the states lies in shells that aren't named, such as most elements' outer s, or in no orbital, as between the atoms. Most metals' empty p shells aren't projected on, so their neighbours' counts and shares take in part of that weight.", "The empty d shell of Sr is projected on for the shares, and not for the counts.", "The empty d shell of Cs isn't projected on, so the other atoms' shares take in part of that weight.", "The d shell of Sr is wide enough to take in part of the neighbours' states, so its weight in the filled states can be too high.", "These states are calculated without spin–orbit coupling, which would split Br 4p, Cs 5p and Sn 5p.", "The remaining notes are on the crystal's structure and ground state.", "The gap of a halide in r²SCAN+rVV10 is typically 25 to 35% too narrow, by our tests.", "With spin–orbit coupling a gap in r²SCAN+rVV10 is usually too narrow, so it needn't be nearer the real one than the gap without."], "values": {"filled_shells": {"Cs 5p": {"electrons_per_atom": 6.0, "centre_eV": -9.0, "lower_mark_eV": -9.0, "upper_mark_eV": -9.0}, "Sn 5s": {"electrons_per_atom": 1.9, "centre_eV": -5.89, "lower_mark_eV": -9.0, "upper_mark_eV": -1.1}, "Sn 5p": {"electrons_per_atom": 1.5, "centre_eV": null, "lower_mark_eV": null, "upper_mark_eV": -2.6}, "Br 4p": {"electrons_per_atom": 5.6, "centre_eV": -3.16, "lower_mark_eV": -4.3, "upper_mark_eV": -2.5}}, "shares_within_0.3_eV_of_the_valence_band_top_percent": {"Br 4p": 55, "Sn 5s": 37, "Sn 5p": 4, "Sr 4d": 1, "the rest": 3}, "shares_within_0.3_eV_of_the_conduction_band_bottom_percent": {"Sn 5p": 81, "Br 4p": 6, "Sr 4d": 1, "the rest": 13}, "shares_of_the_highest_filled_state_percent": {"Br 4p": 59, "Sn 5s": 39, "the rest": 2}, "shares_of_the_lowest_empty_state_percent": {"Sn 5p": 82, "Br 4p": 4, "the rest": 14}}, "structure": {"cell": {"a": 5.845, "c": 11.725}, "sites": [["Cs", "2g", 0, 0, 0.2558], ["Sr", "1c", 0.5, 0.5, 0], ["Sn", "1d", 0.5, 0.5, 0.5], ["Br", "2e", 0, 0.5, 0.5], ["Br", "2f", 0, 0.5, 0], ["Br", "2h", 0.5, 0.5, 0.2533]], "relaxed_in": "r²SCAN+rVV10", "starting_structure": "a calculated one from the Alexandria database"}, "ground_state": {"method": "r²SCAN+rVV10", "program": "our DFT code", "energy_above_hull_meV_per_atom": 34, "magnetic_order": "none"}, "notes_on_the_results": {"notes": ["Part of Sn 5p lies far down, among the s bands, which pull its lower mark down to −15.5 eV, and can pull its centre too, which comes out at −5.73 eV, so neither is given as a value.", "The highest energy at which Cs 5p holds most of the states is −8.93 eV, and the next band begins 0.60 eV above that."]}, "run_times": {"this_property": ["Our DFT code, r²SCAN+rVV10 single point with density of states, 2 runs (10 atoms, 75 k-points, 500-point k-mesh for the density of states): 20 to 24 s each on 16 vCPUs (Intel Xeon).", "Of these, the runs added for the analysis of the shells (methods run: r²SCAN+rVV10) used 6.4 vCPU-minutes.", "Of these, the runs added for the analysis of the band edges (methods run: r²SCAN+rVV10) used 5.3 vCPU-minutes.", "A calculation may also rest on runs that weren't added for it."]}}